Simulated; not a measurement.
{"formula": "Mg2IrCu3", "space_group": "R-3m", "property": "Bader charges", "method": {"name": "r²SCAN, with Bader's analysis of the density", "program": "our DFT code", "known_error": "In our tests on over 100 crystals, our DFT code's and VASP's mean charges of an element differed by 0.01 e in the median, and by about 0.3 e at most, in perchlorates, where our DFT code's match a calculation with all the electrons."}, "notes": ["A Bader charge is not an oxidation state: in a salt it's usually smaller, and in an alloy it also counts how the atoms share the space.", "Our own script averages the atoms' charges, and gives any maximum of the density on a bond between two like atoms of a non-metal or metalloid to those atoms.", "Electrons between the atoms, as in an electride, count as an atom's unless the density has a maximum there.", "The values leave out spin–orbit coupling."], "values": {"mean_charges_e": {"Mg": 1.59, "Ir": -2.09, "Cu": -0.36}, "mean_basin_volumes_Å3": {"Mg": 6.0, "Ir": 28.4, "Cu": 15.4}}, "structure": {"cell": {"a": 4.82, "c": 12.933}, "sites": [["Mg", "6c", 0, 0, 0.372], ["Ir", "3a", 0, 0, 0], ["Cu", "9d", 0.5, 0, 0.5]], "relaxed_in": "r²SCAN", "starting_structure": "a calculated one from the Alexandria database"}, "ground_state": {"method": "r²SCAN", "program": "our DFT code", "energy_above_hull_meV_per_atom": 0, "magnetic_order": "none"}, "run_times": {"this_property": ["Our DFT code, r²SCAN single point with Bader charges (6 atoms, 10×10×10 k-mesh): 23 s on 4 vCPUs (AMD EPYC)."]}}